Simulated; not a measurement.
{"formula": "Ag2CrF8", "space_group": "P-1", "property": "orbital make-up of the electronic states", "method": {"name": "r²SCAN, with Löwdin's projections of the states", "program": "our DFT code", "known_error": "In our tests on 61 crystals, our DFT code and VASP agreed within 0.05 eV on a centre and 1 point on a share nine times in ten, but another choice of orbitals often changes a share by 10 to 60% of itself, and typically moves a centre by 0.1 eV, or by 0.3 for an early metal's d and 0.7 for a metal's p."}, "notes": ["Our DFT code projects the states on free atoms' orbitals, made orthogonal by Löwdin's method, and our own script averages over energy, so counts and shares are approximate.", "A shell's centre is the mean energy of the middle 80% of its filled states, over all its element's atoms, and its marks are the means around their 10% and 90% points. Its count includes its share of the bonds, so a formally empty shell has one too.", "What a shell has below the lowest energy that is counted, as in the 2s bands of N, O and F, is left out, so its count can be short.", "Energies are from the valence-band top, and states are counted down to −12 eV. A shell may have gaps between its marks, so its centre is a mean and needn't be a level. Weight in a distant band can pull a mark far out, and the centre too.", "The shares of the highest filled and the lowest empty state are means over any states that are degenerate with them. Those within 0.3 eV can differ, since a flatter band nearby can outweigh that state.", "The rest of the states lies in shells that aren't named, such as most elements' outer s, or in no orbital, as between the atoms. Most metals' empty p shells aren't projected on, so their neighbours' counts and shares take in part of that weight.", "The remaining notes are on the crystal's structure and ground state.", "r²SCAN can choose the wrong magnetic order, or give one to a crystal that really has none."], "caution": "The crystal's structure or ground state is in some doubt; see the notes after the results.", "values": {"filled_shells": {"Ag 4d": {"electrons_per_atom": 9.4, "centre_eV": -2.43, "lower_mark_eV": -5.0, "upper_mark_eV": -1.1}, "Cr 3d": {"electrons_per_atom": 3.7, "centre_eV": -3.69, "lower_mark_eV": -5.9, "upper_mark_eV": -0.1}, "F 2p": {"electrons_per_atom": 5.5, "centre_eV": -3.59, "lower_mark_eV": -5.6, "upper_mark_eV": -1.6}}, "shares_within_0.3_eV_of_the_valence_band_top_percent": {"Cr 3d": 47, "F 2p": 36, "Ag 4d": 13, "the rest": 5}, "shares_within_0.3_eV_of_the_conduction_band_bottom_percent": {"Ag 4d": 50, "F 2p": 35, "Cr 3d": 11, "the rest": 3}, "shares_of_the_highest_filled_state_percent": {"Cr 3d": 48, "F 2p": 38, "Ag 4d": 10, "the rest": 4}, "shares_of_the_lowest_empty_state_percent": {"Ag 4d": 64, "F 2p": 32, "Cr 3d": 1, "the rest": 3}}, "structure": {"cell": {"a": 4.219, "b": 5.315, "c": 6.708, "alpha": 68.28, "beta": 90.03, "gamma": 91.8}, "sites": [["Ag", "2i", 0.2291, 0.2916, 0.4131], ["Cr", "1a", 0, 0, 0], ["F", "2i", 0.2525, 0.0986, 0.7564], ["F", "2i", 0.2283, 0.7101, 0.1308], ["F", "2i", 0.2413, 0.2018, 0.1084], ["F", "2i", 0.2692, 0.7044, 0.5711]], "relaxed_in": "r²SCAN", "starting_structure": "a calculated one from the Alexandria database"}, "ground_state": {"method": "r²SCAN", "program": "our DFT code", "energy_above_hull_meV_per_atom": 55, "magnetic_order": "antiferromagnetic"}, "notes_on_the_results": {"notes": ["The remaining notes are on the crystal's structure and ground state.", "Without a U, the gap in r²SCAN of a compound with moments on an open d shell can be several times too narrow."]}, "run_times": {"this_property": ["Our DFT code, r²SCAN single point with density of states (22 atoms, 5×5×5 k-mesh, 9×9×9 k-mesh for the density of states, spin-polarised): 2.0 min on 16 vCPUs (AMD EPYC)."]}}